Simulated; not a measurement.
{"formula": "Na2H2P2O7", "space_group": "Fddd", "property": "phonon spectrum", "method": {"name": "harmonic phonons by finite displacements in r²SCAN", "program": "Our DFT code for the forces and phonopy 4.13 for the interpolation, with our own scripts for the force constants and sums", "known_error": "In our tests of r²SCAN, 11 of 136 crystals with a measured structure had an imaginary mode, and in 7 crystals whose lowest mode was at 20i to 73i cm⁻¹, VASP's lay within 9 cm⁻¹ of it."}, "notes": ["The force constants are from frozen waves at 5 distinct wavevectors, on a superlattice that is at least 13 Å across.", "The LO–TO splitting is from Born charges and ε∞ found by perturbation theory in our DFT code with r²SCAN.", "The zone's boundary is listed only where a wave doubles the cell.", "The dispersion's lines are in the reciprocal axes of the conventional cell, and run from Γ up to the wave that doubles the primitive cell. A point with * is interpolated, which is least sure for the lowest branches, and can make a real mode imaginary. At ζ = 0 the longitudinal modes have their shift for that direction. Only the lowest and the highest modes are listed, and … stands for the rest.", "A negative frequency is an imaginary one.", "Wavevectors q are in the reciprocal axes of the conventional cell. After ≡ comes the shortest equivalent one.", "The remaining notes are on the crystal's structure and ground state.", "The gap in r²SCAN is typically 20 to 30% too narrow, by our tests."], "caution": "Some of these results are doubtful; see the notes after them.", "values": {"has_imaginary_modes": true, "most_imaginary_frequency_cm-1": -684, "most_imaginary_at": "Γ", "highest_frequency_cm-1": 1500, "optical_frequencies_at_gamma_cm-1": [-684, -683, -381, -358, -70, -38, 46, 57, 60, 64, 74, 75, 85, 91, 94, 104, 111, 116, 122, 125, 127, 129, 133, 134, 138, 138, 139, 140, 141, 143, 144, 153, 153, 155, 163, 169, 170, 175, 176, 180, 182, 183, 184, 187, 189, 194, 195, 198, 198, 211, 213, 213, 213, 214, 231, 233, 236, 256, 270, 279, 293, 294, 295, 297, 304, 305, 321, 331, 386, 391, 391, 394, 410, 413, 445, 457, 469, 472, 473, 477, 484, 530, 535, 536, 536, 537, 538, 538, 540, 540, 543, 551, 558, 586, 641, 645, 650, 652, 662, 668, 677, 677, 680, 681, 735, 750, 750, 757, 947, 957, 957, 970, 972, 1042, 1049, 1051, 1051, 1053, 1058, 1084, 1099, 1101, 1114, 1115, 1116, 1127, 1133, 1143, 1145, 1186, 1197, 1209, 1209, 1209, 1210, 1215, 1224, 1225, 1250, 1281, 1288, 1290, 1317, 1321, 1421, 1423, 1437, 1442, 1467, 1480, 1480, 1492, 1500], "frequencies_at_zone_boundary_cm-1": {"q = (0, 0, 1)": [-684, -684, -370, -370, -53, -53, 27, 27, 37, 37, 66, 66, 69, 69, 74, 74, 98, 98, 102, 102, 121, 121, 123, 123, 128, 128, 136, 136, 139, 139, 142, 142, 144, 144, 154, 154, 166, 166, 172, 172, 177, 177, 179, 179, 183, 183, 184, 184, 195, 195, 206, 206, 210, 210, 213, 213, 231, 231, 237, 237, 264, 264, 292, 292, 296, 296, 305, 305, 326, 326, 385, 385, 400, 400, 406, 406, 445, 445, 472, 472, 476, 476, 477, 477, 533, 533, 536, 536, 538, 538, 538, 538, 542, 542, 555, 555, 642, 642, 653, 653, 657, 657, 677, 677, 681, 681, 738, 738, 750, 750, 948, 948, 957, 957, 971, 971, 1047, 1047, 1051, 1051, 1056, 1056, 1089, 1089, 1109, 1109, 1116, 1116, 1135, 1135, 1138, 1138, 1207, 1207, 1209, 1209, 1210, 1210, 1220, 1220, 1244, 1244, 1289, 1289, 1320, 1320, 1422, 1422, 1436, 1436, 1466, 1466, 1480, 1480, 1500, 1500], "q = (1/2, 1/2, 1/2)": [-676, -674, -287, -278, -195, -178, 60, 61, 72, 77, 82, 83, 89, 89, 91, 100, 102, 107, 108, 109, 119, 119, 122, 127, 128, 129, 132, 139, 143, 148, 154, 156, 157, 159, 160, 164, 165, 166, 169, 172, 178, 180, 180, 181, 183, 186, 186, 192, 196, 197, 198, 199, 204, 208, 212, 215, 228, 230, 235, 246, 291, 293, 294, 299, 308, 310, 322, 322, 336, 340, 341, 345, 391, 393, 406, 413, 423, 424, 462, 462, 478, 480, 482, 489, 509, 513, 522, 531, 535, 536, 540, 546, 551, 560, 592, 600, 604, 604, 648, 648, 668, 669, 680, 681, 695, 710, 743, 743, 752, 752, 855, 958, 973, 987, 991, 1007, 1015, 1021, 1030, 1030, 1047, 1054, 1096, 1101, 1106, 1107, 1115, 1128, 1134, 1136, 1147, 1148, 1178, 1195, 1196, 1197, 1208, 1209, 1219, 1220, 1240, 1243, 1275, 1288, 1313, 1313, 1336, 1421, 1422, 1430, 1435, 1437, 1486, 1486, 1492, 1495], "q = (0, 1, 0)": [-667, -667, -372, -372, 21, 21, 54, 54, 64, 64, 86, 86, 89, 89, 100, 100, 107, 107, 115, 115, 122, 122, 128, 128, 130, 130, 137, 137, 143, 143, 144, 144, 153, 153, 160, 160, 174, 174, 175, 175, 177, 177, 182, 182, 186, 186, 192, 192, 202, 202, 213, 213, 220, 220, 238, 238, 244, 244, 245, 245, 289, 289, 298, 298, 314, 314, 322, 322, 347, 347, 347, 347, 401, 401, 408, 408, 454, 454, 467, 467, 473, 473, 495, 495, 496, 496, 508, 508, 516, 516, 568, 568, 578, 578, 596, 596, 645, 645, 674, 674, 678, 678, 684, 684, 735, 735, 743, 743, 843, 843, 978, 978, 997, 997, 998, 998, 1012, 1012, 1023, 1023, 1045, 1045, 1056, 1056, 1109, 1109, 1112, 1112, 1127, 1127, 1140, 1140, 1186, 1186, 1195, 1195, 1206, 1206, 1237, 1237, 1248, 1248, 1261, 1261, 1338, 1338, 1400, 1400, 1428, 1428, 1442, 1442, 1478, 1478, 1493, 1493], "q = (1, 0, 0) ≡ (0, 1, 1)": [-667, -667, -374, -374, -37, -37, 60, 60, 66, 66, 80, 80, 96, 96, 100, 100, 103, 103, 115, 115, 124, 124, 124, 124, 130, 130, 133, 133, 136, 136, 146, 146, 155, 155, 164, 164, 168, 168, 172, 172, 180, 180, 185, 185, 188, 188, 192, 192, 204, 204, 211, 211, 220, 220, 238, 238, 243, 243, 245, 245, 289, 289, 298, 298, 315, 315, 322, 322, 345, 345, 348, 348, 401, 401, 408, 408, 454, 454, 467, 467, 473, 473, 495, 495, 498, 498, 499, 499, 525, 525, 568, 568, 579, 579, 596, 596, 645, 645, 675, 675, 676, 676, 684, 684, 736, 736, 744, 744, 843, 843, 972, 972, 996, 996, 1005, 1005, 1016, 1016, 1022, 1022, 1048, 1048, 1051, 1051, 1109, 1109, 1112, 1112, 1127, 1127, 1136, 1136, 1187, 1187, 1197, 1197, 1206, 1206, 1233, 1233, 1258, 1258, 1259, 1259, 1328, 1328, 1405, 1405, 1428, 1428, 1444, 1444, 1478, 1478, 1493, 1493]}, "dispersion_cm-1": {"(ζ, 0, 0)": {"ζ = 0": [-684, -674, -381, -358, -70, 0, 0, 0, 46, 55, 60, 64, 74, 74, 75, 85, 91, "…", 1467, 1480, 1491, 1492, 1500], "ζ = 1/2*": [-678, -668, -354, -313, -78, -58, 66, 73, 73, 82, 82, 84, 87, 91, 95, "…", 1436, 1486, 1487, 1492, 1493], "ζ = 1": [-667, -667, -374, -374, -37, -37, 61, 61, 66, 66, 80, 80, 96, 96, 100, 100, 103, 103, 115, 115, 124, 124, 124, 124, 130, 130, 133, 133, 136, 136, "…", 1405, 1405, 1428, 1428, 1444, 1444, 1478, 1478, 1493, 1493]}, "(0, ζ, 0)": {"ζ = 0": [-684, -683, -358, -70, -38, 0, 0, 0, 46, 57, 60, 64, 72, 75, 75, 85, 91, "…", 1467, 1480, 1480, 1492, 1500], "ζ = 1/2*": [-679, -674, -319, -223, -158, 30, 31, 51, 59, 73, 77, 79, 86, 90, 90, "…", 1467, 1479, 1482, 1493, 1494], "ζ = 1": [-667, -667, -372, -372, 21, 21, 54, 54, 64, 64, 86, 86, 89, 89, 100, 100, 107, 107, 115, 115, 122, 122, 128, 128, 130, 130, 137, 137, 143, 143, "…", 1400, 1400, 1427, 1427, 1442, 1442, 1478, 1478, 1493, 1493]}, "(0, 0, ζ)": {"ζ = 0": [-684, -683, -381, -358, -70, -38, 0, 0, 0, 46, 57, 60, 65, 74, 75, 85, 91, "…", 1467, 1480, 1480, 1500, 1500], "ζ = 1/2*": [-684, -684, -378, -362, -66, -42, 14, 18, 37, 39, 52, 61, 67, 69, 81, "…", 1466, 1480, 1480, 1500, 1500], "ζ = 1": [-684, -684, -370, -370, -53, -53, 27, 27, 37, 37, 66, 66, 69, 69, 74, 74, 98, 98, 102, 102, 121, 121, 123, 123, 128, 128, 136, 136, 139, 139, "…", 1422, 1422, 1436, 1436, 1466, 1466, 1480, 1480, 1500, 1500]}}, "density_of_states": {"bin_width_cm-1": 100, "percent_of_modes": [7, 22, 9, 6, 7, 7, 6, 3, 1, 3, 5, 7, 6, 2, 6, 0], "percent_imaginary": 3.7}, "mean_frequency_cm-1": null, "zero_point_energy_meV_per_atom": null, "vibrational_entropy_J_per_K_mol_atoms": null, "isochoric_heat_capacity_J_per_K_mol_atoms": null}, "structure": {"origin_choice": 2, "cell": {"a": 6.839, "b": 12.273, "c": 27.235}, "sites": [["Na", "32h", 0.0253, 0.2668, 0.4235], ["H", "16f", 0.125, 0.4465, 0.125], ["H", "16g", 0.125, 0.125, 0.5084], ["P", "32h", 0.0328, 0.018, 0.302], ["O", "16g", 0.125, 0.125, 0.2776], ["O", "32h", 0.0288, 0.0442, 0.7439], ["O", "32h", 0.0674, 0.2867, 0.3339], ["O", "32h", 0.101, 0.3047, 0.6685]], "relaxed_in": "r²SCAN", "starting_structure": "a measured one from the Crystallography Open Database"}, "ground_state": {"method": "r²SCAN", "program": "our DFT code", "energy_above_hull_meV_per_atom": 0, "magnetic_order": "none"}, "notes_on_the_results": {"notes": ["There are imaginary modes at 5 of the 5 wavevectors that were calculated. The lowest calculated mode is 684i cm⁻¹ at Γ. It has 69% of its kinetic energy on H, 19% on P and 11% on O. H moves furthest. So the crystal would distort at 0 K, unless zero-point motion prevents it. Heat can make such a structure stable, which harmonic phonons can't show.", "The optical frequencies at Γ are without the shift of the longitudinal modes, which takes none above the highest.", "The sums over the modes don't count as values, since they need every mode to be real. With every imaginary mode, which is 3.7% of all, taken as a real one of the same size, the sums over the zone give a mean frequency of 581 cm⁻¹, a zero-point energy of 108.1 meV per atom, and at 298 K an entropy of 16.2 and a heat capacity of 14.8 J/(K·mol of atoms). The lowest gap in the spectrum runs from 1150 to 1178 cm⁻¹."]}, "run_times": {"this_property": ["Our DFT code, r²SCAN single point (52 atoms, 24 k-points): 43 s on 4 vCPUs (Intel Xeon).", "Our DFT code, r²SCAN single point, 181 runs: from 9 s (52 atoms, 24 k-points) to 70 s (104 atoms, 12 k-points) on 16 vCPUs, summing to 81 min.", "Our DFT code, r²SCAN DFPT permittivity and Born charges with their ground state (52 atoms, 20 k-points, further k-points of its own for the field's response): 24 s on 16 vCPUs (AMD EPYC).", "phonopy, phonon spectrum and thermal properties from given force constants (52 atoms): 30 s on 4 vCPUs (AMD EPYC).", "phonopy, phonon density of states from given force constants (52 atoms): 13 s on 4 vCPUs (AMD EPYC).", "phonopy, phonon dispersion from given force constants (52 atoms): 3 s on 4 vCPUs (AMD EPYC).", "Together these used 22 vCPU-hours."]}}